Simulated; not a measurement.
{"formula": "Sn2TeAt2", "space_group": "R-3m", "property": "lattice thermal conductivity", "of": {"temperature_K": 600}, "method": {"name": "the phonons' Boltzmann equation with three-phonon, four-phonon and isotope scattering, and wave-like tunnelling between branches, on forces from r²SCAN+rVV10", "program": "The DFT code, phono3py 4.13 and FourPhonon 1.3, with our own scripts for the force constants", "known_error": "In our tests near 300 K, some in PBEsol, crystals that were too anharmonic for this method or had imaginary modes came out at 0.3 to 4 times the measured value."}, "notes": ["The crystal is taken as perfectly ordered, and any mixing of its elements on one kind of site, as in a solid solution, would usually lower the conductivity, and greatly if their masses differ widely.", "At is taken as one isotope, and the defects that radioactive decay leaves in a real crystal, which lower its conductivity, are left out.", "Wavevectors q are in the reciprocal axes of the conventional cell.", "The vibrations are calculated without spin–orbit coupling, which can shift them with such heavy atoms.", "The remaining notes are on the crystal's structure and ground state.", "Nearly all the compounds of At from which the hull is built are copies of like elements' compounds, so a missing competing phase is likelier than usual.", "Spin–orbit coupling, left out unless a result names it, is strong in At. In our r²SCAN tests it raised four astatides' formation energies by 0.2 eV per At atom, lowered KAtF₄'s by as much, and narrowed the astatides' gaps by up to 0.9 eV.", "The ground state's two gaps alone don't show whether spin–orbit coupling has inverted the bands.", "Without spin–orbit coupling, a narrow gap in r²SCAN+rVV10 of a compound of Sb, Te, Hg or Tl can be too wide as well as too narrow.", "With spin–orbit coupling a gap in r²SCAN+rVV10 is usually too narrow, unless the bands are inverted, so it needn't be nearer the real one than the gap without."], "caution": "Some of these results are doubtful; see the notes after them.", "values": {"conductivity_W_per_m_K": null}, "structure": {"cell": {"a": 4.508, "c": 32.584}, "sites": [["Sn", "6c", 0, 0, 0.3891], ["Te", "3a", 0, 0, 0], ["At", "6c", 0, 0, 0.2172]], "relaxed_in": "r²SCAN+rVV10", "starting_structure": "a guess, made by putting other elements into another crystal's structure, with its cell estimated from like compounds, by learned potentials and a fit to DFT's volumes"}, "ground_state": {"method": "r²SCAN+rVV10", "program": "dft", "energy_above_hull_meV_per_atom": 8, "magnetic_order": "none"}, "notes_on_the_results": {"notes": ["The conductivity isn't settled, since in displacements as large as thermal motion's at 600 K the cubic forces are 36.9% of the harmonic ones, and we trust force constants of the lattice at rest only up to 30%. The fitted force constants give no imaginary phonon.", "Its phonons' widths are on average 15.4% of their frequencies, counting none as over 100%, where we trust this perturbation theory only up to 8%. Without four-phonon scattering, whose calculated rates are unsure once they are so high, the mean width would be 8.8%. Much of the heat would pass by tunnelling between modes, which this method overestimates in a crystal of weakly bound layers, chains or molecules. The solution itself came to 0.53 W/(m K), as a mean over directions. That and the figures below may be far off, and count as no values. In our tests, crystals that were too anharmonic mostly came out at 0.4 to 0.9 times their measured conductivities, but CuI at 4 times. The force constants were fitted to the forces in 114 randomly displaced supercells, with Born charges found by perturbation theory with r²SCAN.", "By direction, the solution came to 0.64 W/(m K) in the plane of a and b, and 0.30 along c. The lowest isn't settled, since much of it is tunnelling between modes, which this method overestimates across weakly bound layers or chains.", "The heat capacity is 1.08 MJ/(m³ K). In displacements as large as classical thermal motion's, the cubic forces are 37% of the harmonic ones. The strongest bonds set that figure, which says little of a loosely held atom. Over all the modes, most of which carry little heat, the phonons' widths are on average 15.4% of their frequencies, and would be 8.8% without four-phonon scattering. Four-phonon collisions make 20% of the scattering of those that carry the heat.", "Half of the heat is carried by phonons below 24 cm⁻¹, and nine tenths below 71, in a spectrum that reaches 133. Half is carried by free paths of over 7.5 nm, in modes that hold 2.1% of the heat capacity. Half is carried by phonons that are faster than 1.3 km/s, and half by those that live longer than 6.5 ps. These medians follow whichever modes still carry the heat, so more scattering can raise them.", "By frequency, in steps of 10 cm⁻¹ from zero, the shares of the heat are 15, 25, 25, 16, 5, 2, 2, 3 and 3%, with 5% above 90. By branch, counted from the lowest at each wavevector, the first 6 carry 31, 28, 23, 1, 1 and 1%, and the other 9 together 14%.", "These are the 8 modes with the largest shares of the heat on this mesh of 2,601 wavevectors, each with its number of equivalent wavevectors, its frequency, speed and lifetime, and their joint share: branch 3 at q = (1/17, 0, 0), ×6, 14 cm⁻¹, 2.8 km/s, 17 ps, 3.4%; branch 1 at q = (0, 1/17, 1/3), ×6, 6 cm⁻¹, 1.4 km/s, 51 ps, 2.3%; branch 2 at q = (1/17, 0, 0), ×6, 8 cm⁻¹, 1.7 km/s, 25 ps, 2.0%; branch 1 at q = (1/17, 0, 0), ×6, 7 cm⁻¹, 1.6 km/s, 28 ps, 1.8%; branch 3 at q = (1/17, 0, 1/3), ×6, 13 cm⁻¹, 2.1 km/s, 18 ps, 1.7%; branch 3 at q = (0, 1/17, 1/3), ×6, 17 cm⁻¹, 2.6 km/s, 12 ps, 1.7%; branch 3 at q = (0, 0, 1/3), ×2, 7 cm⁻¹, 2.1 km/s, 66 ps, 1.6%; branch 2 at q = (1/17, 1/17, 1/3), ×12, 15 cm⁻¹, 1.9 km/s, 10 ps, 1.2%. The modes nearest Γ also stand for the longer waves that the mesh misses, so their shares, and those of the lowest frequencies, depend on the mesh. The four-phonon rates are sampled at random, so the lifetime and share of a mode that is scattered mostly that way can be far off.", "It would be 22% higher without four-phonon scattering, the same with one isotope of each element, and the same by relaxation times. Tunnelling between modes gives 29% of it, or 0.16 W/(m K), which is left out of the shares of the heat above. Our own correction for the longest sound waves, which phono3py's mesh samples poorly, gives 6% of the conductivity. In grains of 100 nm, whose walls scatter every phonon, it is 0.48 W/(m K), or 91% as much. That includes 0.15 W/(m K) of tunnelling, which was calculated again with the walls' scattering added to the modes' widths. Of the heat in those grains, tunnelling aside, half is carried below 26 cm⁻¹ and nine tenths below 75, and the lowest three branches carry 80%. Tunnelling isn't calculated again for the mean values without four-phonon scattering and with one isotope of each element, but is held at 0.16 W/(m K).", "By the fitted force constants, the lowest optical mode at Γ is 40 cm⁻¹, moving the atoms mostly perpendicular to c, with 64% of its kinetic energy on Sn and 36% on At; and the lowest mode of the waves that double the cell, at q = (0, 0, 3/2), is 11 cm⁻¹, moving the atoms mostly perpendicular to c, with 44% of its kinetic energy on Sn, 40% on At and 16% on Te. Under 40 cm⁻¹ the fit can be off by tens of cm⁻¹, and can hide a weak instability. A mode can be low because its atoms are heavy, so these shares needn't show which atom is held most loosely.", "At 600 K its phonons are strongly damped. Heat then also shifts their frequencies, which is left out, and can change the value by a third or more.", "A separate calculation of its harmonic spectrum, by frozen waves, found no imaginary mode at its own wavevectors."]}, "run_times": {"this_property": ["Drawing of randomly displaced supercells: 1 s on 4 vCPUs (Intel Xeon).", "r²SCAN+rVV10 single point, 80 runs: from 23 s (25 atoms, 8 k-points) to 2.1 min (30 atoms, 2×2×2 k-mesh) on 16 vCPUs, summing to 78 min.", "r²SCAN+rVV10 single point, 38 runs (20 atoms): from 1.7 min (2×2×2 k-mesh) to 3.0 min (12 k-points) on 4 vCPUs (Intel Xeon), summing to 87 min.", "r²SCAN DFPT permittivity and Born charges with their ground state (5 atoms, 256 k-points, 256-point k-mesh for the field's response in a reduced basis, 3,872-point k-mesh for the sum of the electric susceptibility): 3.9 min on 16 vCPUs (Intel Xeon).", "phono3py and FourPhonon, phonon Boltzmann transport with three-phonon scattering and randomly sampled four-phonon processes, after a fit of force constants to given forces (5 atoms, 2,601 three-phonon q-points): 4.5 min on 16 vCPUs (AMD EPYC).", "Together these used 29 vCPU-hours."]}}